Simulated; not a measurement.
{"formula": "Ca2Rh3Ga5", "space_group": "Ibam", "property": "electric field gradients and quadrupole couplings", "method": {"name": "r²SCAN", "program": "dft", "known_error": "In our tests on 74 crystals, 83 quadrupole couplings of various elements lay typically 10% from the measured ones, and within 25% four times in five, though small ones can be far off."}, "notes": ["The gradients are for atoms at rest. Vzz is the tensor's principal value of largest size. A coupling is the size of eQVzz/h, for the isotope's tabulated quadrupole moment Q (Stone, IAEA, INDC(NDS)-0833, 2021). A site's number counts its element's sites in the structure's order."], "caution": "Some of these results are doubtful; see the notes after them.", "structure": {"cell": {"a": 9.752, "b": 12.779, "c": 5.769}, "sites": [["Ca", "8j", 0.2269, 0.356, 0], ["Rh", "4a", 0, 0, 0.25], ["Rh", "8j", 0.081, 0.6476, 0], ["Ga", "4b", 0.5, 0, 0.25], ["Ga", "8g", 0, 0.2034, 0.25], ["Ga", "8j", 0.1793, 0.0862, 0]], "relaxed_in": "r²SCAN", "starting_structure": "a calculated one from the Alexandria database"}, "values": {"sites": {"Ca": {"Vzz_1e21_V_per_m2": 1.92, "asymmetry": 0.45, "isotope": "43Ca", "quadrupole_coupling_size_MHz": 1.9, "highest_NQR_line_MHz": 0.398}, "Rh1": {"Vzz_1e21_V_per_m2": 2.87, "asymmetry": 0.67}, "Rh2": {"Vzz_1e21_V_per_m2": 3.69, "asymmetry": 0.53}, "Ga1": {"Vzz_1e21_V_per_m2": 8.75, "asymmetry": 0.9, "Vzz_axis": "along a", "isotope": "69Ga", "quadrupole_coupling_size_MHz": 36.2, "highest_NQR_line_MHz": 20.4}, "Ga2": {"Vzz_1e21_V_per_m2": -9.69, "asymmetry": 0.69, "Vzz_axis": "along b (towards a neighbouring Rh)", "isotope": "69Ga", "quadrupole_coupling_size_MHz": 40.0, "highest_NQR_line_MHz": 21.5}, "Ga3": {"Vzz_1e21_V_per_m2": -9.92, "asymmetry": 0.94, "Vzz_axis": "towards a neighbouring Rh", "isotope": "69Ga", "quadrupole_coupling_size_MHz": 41.0, "highest_NQR_line_MHz": 23.3}}}, "ground_state": {"method": "r²SCAN", "program": "dft", "energy_above_hull_meV_per_atom": 1, "magnetic_order": "none"}, "notes_on_the_results": {"notes": ["By Löwdin's projections, Ga1's p orbital along the axis of Vzz holds 0.64 electrons, and the two across it 0.73 each on average; Ga2's p orbital along the axis of Vzz holds 0.84 electrons, and the two across it 0.69 each on average; Ga3's p orbital along the axis of Vzz holds 0.80 electrons, and the two across it 0.69 each on average. These counts move charge from anions to cations, so they compare only between sites with like neighbours, and to about 0.03 electron. In our tests an imbalance of under 0.2 electron followed the gradient poorly.", "At Ca, Rh1 and Rh2, a coarser mesh of k-points may change the gradient by up to a quarter, or by 0.04 × 10²¹ V/m² where it is small.", "Where the asymmetry is near 1, Vzz's sign and axis say little."]}, "run_times": {"this_property": ["r²SCAN single point with electric field gradients, 2 runs (20 atoms): 20 s (288 k-points) and 36 s (540 k-points) on 16 vCPUs.", "r²SCAN single point (20 atoms, 288 k-points): 30 s on 16 vCPUs (AMD EPYC).", "Together these used 23 vCPU-minutes."]}}